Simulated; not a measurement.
{"formula": "RhGe", "space_group": "Pnma", "property": "relaxed structure and ground state", "method": {"name": "AM05", "program": "VASP 6.6.1", "in_general": "The crystal is relaxed with density functional theory in VASP, a plane-wave PAW code, using AM05, a GGA functional, with spin. DFT starts from a learned potential's guess (PET-MAD or PET-OMat) where that lies near the starting structure, and from the starting structure too where the guess goes far. A few collinear magnetic orders are tried wherever a moment survives, and the relaxation keeps the starting symmetry unless such an order lowers it. All this is at 0 K, for perfectly ordered crystals, without zero-point energy, spin–orbit coupling, a Hubbard U or long-range dispersion forces. VASP gives the energies, forces and stresses, and our own optimiser moves the atoms and the cell, with the stress corrected for the finite cutoff."}, "structure": {"cell": {"a": 5.664, "b": 3.223, "c": 6.447}, "sites": [["Rh", "4c", 0.005, 0.25, 0.2016], ["Ge", "4c", 0.1914, 0.25, 0.5615]], "relaxed_in": "AM05", "starting_structure": "a measured one from the Crystallography Open Database", "before_relaxation": {"space_group": "Pnma", "cell": {"a": 5.7, "b": 3.25, "c": 6.48}, "sites": [["Rh", "4c", 0.007, 0.25, 0.202], ["Ge", "4c", 0.191, 0.25, 0.564]]}}, "values": {"volume_Å3_per_atom": 14.71, "density_g_per_cm3": 9.91, "formation_energy_eV_per_atom": -0.583, "band_gap_eV": 0.0, "magnetic_order": "none"}, "measured": ["Measured at an unlisted temperature: a = 5.700 Å, b = 3.250 Å and c = 6.480 Å (Wyckoff, Crystal Structures, volume 1, 1963; COD 9008941). The relaxed volume is 2.0% smaller. In the measured cell, the relaxed fractional coordinates put every atom within 0.02 Å of its measured place."], "notes_on_the_results": {"notes": ["Relaxed RhGe: space group Pnma, 8 atoms in the primitive cell, 14.71 Å³ per atom, 9.91 g/cm³", "Neighbours: Rh has 6 Ge at 2.46 to 2.55 Å and 4 Rh (2 at 2.90 and 2 at 3.06 Å). Ge has 6 Rh at 2.46 to 2.55 Å and 2 Ge at 2.82 Å.", "Formation energy: −0.583 eV per atom, from fcc Rh (space group Fm-3m) and Ge (space group Fd-3m).", "Magnetism: no moments. No lower state came from starting with parallel spins.", "Band gap (AM05): none, so it is a metal. The density of states at the Fermi level, averaged over about 0.1 eV, is 0.49 per eV per atom."]}, "run_times": {"this_calculation": ["VASP, AM05 single point, 4 runs (8 atoms): from 34 s (54 k-points, spin-polarised, light settings) to 80 s (360 k-points) on 16 vCPUs, summing to 3.3 min.", "The learned potential PET-OMat, finite-difference Hessian to precondition DFT's relaxation, 3 runs (8 atoms): 9 to 10 s each on 4 vCPUs, summing to 28 s.", "VASP, AM05 relaxation, 3 runs (8 atoms): from 2.4 min (168 k-points, 4 steps) to 5.7 min (360 k-points, 5 steps) on 16 vCPUs, summing to 11 min.", "VASP, AM05 single point with band energies (8 atoms, 360 k-points, bands at 184 k-points): 2.6 min on 16 vCPUs (AMD EPYC).", "Together these used 4.6 vCPU-hours."]}}